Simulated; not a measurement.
{"formula": "W3O6(P2O7)", "space_group": "P2_1/m", "property": "plasma frequency and Fermi velocity", "method": {"name": "r²SCAN+U (U = 3 eV on W)", "program": "The DFT code and BoltzTraP2 26.3.1", "known_error": "In our tests on 28 metals, its plasma frequencies missed the measured ones by 13% in the median and were mostly too high, most of all in the magnets Fe and FeSn, at 1.7 and 2.6 times the measured."}, "notes": ["BoltzTraP2 interpolated the bands from 436 irreducible k-points. The sums over the Fermi surface are at 300 K, without spin–orbit coupling. The plasma frequency is Drude's, unscreened. All electrons are taken to have one mean free path λ, which isn't calculated. Correlations that make electrons heavier are left out.", "These figures depend on the U, and this method can leave a real Mott insulator metallic.", "These are the figures of the magnetic order that is given, and can change much with that order.", "The remaining notes are on the crystal's structure and ground state.", "r²SCAN+U can choose the wrong magnetic order, or give one to a crystal that really has none.", "With a U, an order of the d orbitals can distort a crystal far more than it really does."], "caution": "Some of these results are doubtful; see the notes after them.", "values": {"plasma_frequency_eV": 1.35, "rms_fermi_velocity_1e5_m_per_s": 6.75, "resistivity_times_mean_free_path_1e-16_ohm_m2": 182, "lowest_plasma_frequency_eV": 0.02, "highest_plasma_frequency_eV": 2.34, "resistivity_times_mean_free_path_along_best_axis_1e-16_ohm_m2": 60.6, "resistivity_times_mean_free_path_along_worst_axis_1e-16_ohm_m2": null, "spin_polarisation_of_current_percent": 55}, "structure": {"cell": {"a": 12.047, "b": 5.342, "c": 15.583, "beta": 90.1}, "sites": [["W", "2e", 0.0843, 0.25, 0.3661], ["W", "2e", 0.131, 0.25, 0.6041], ["W", "2e", 0.2013, 0.25, 0.8389], ["W", "2e", 0.585, 0.25, 0.1405], ["W", "2e", 0.6279, 0.25, 0.9009], ["W", "2e", 0.7023, 0.25, 0.6617], ["P", "2e", 0.2024, 0.25, 0.0635], ["P", "2e", 0.4815, 0.25, 0.3521], ["P", "2e", 0.7014, 0.25, 0.4378], ["P", "2e", 0.9836, 0.25, 0.1532], ["O", "2e", 0.0423, 0.25, 0.2391], ["O", "2e", 0.0727, 0.25, 0.0783], ["O", "2e", 0.1264, 0.25, 0.4821], ["O", "2e", 0.1574, 0.25, 0.7264], ["O", "2e", 0.2164, 0.25, 0.9675], ["O", "2e", 0.5431, 0.25, 0.2688], ["O", "2e", 0.5706, 0.25, 0.4283], ["O", "2e", 0.6265, 0.25, 0.0164], ["O", "2e", 0.6613, 0.25, 0.7709], ["O", "2e", 0.7235, 0.25, 0.5328], ["O", "4f", 0.0255, 0.0008, 0.6132], ["O", "4f", 0.082, 0.5132, 0.8622], ["O", "4f", 0.1938, 0.5017, 0.3345], ["O", "4f", 0.2475, 0.0126, 0.1038], ["O", "4f", 0.2548, 0.5129, 0.6038], ["O", "4f", 0.3032, 0.0039, 0.8336], ["O", "4f", 0.4145, 0.0134, 0.3673], ["O", "4f", 0.4733, 0.5037, 0.1159]], "relaxed_in": "r²SCAN+U (U = 3 eV on W)", "starting_structure": "a measured one from the Crystallography Open Database"}, "ground_state": {"method": "r²SCAN+U", "program": "dft", "energy_above_hull_meV_per_atom": 11, "magnetic_order": "ferrimagnetic", "kind_of_order_is_decided_in_this_method": false}, "notes_on_the_results": {"notes": ["The plasma frequency is 2.34 eV along b, 0.03 at 25° from [101] and 0.02 at 11° from [10−1], with a root mean square of 1.35.", "The resistivity times λ is 60.6 × 10⁻¹⁶ Ω m² along b and over 100000 across that direction, with a harmonic mean of 182. A product of over 999 isn't given as a value, since it is only rough, and the k-mesh's noise can make it far too low.", "The mean plasma frequency is 1.19 eV for the majority spin and 0.64 eV for the minority spin, which add in squares. In these sums the two spins have 0.02 and 0.01 states per eV and atom, with root-mean-square velocities of 6.96 and 6.15 × 10⁵ m/s. With one relaxation time, the current's spin polarisation is 55%, in favour of the majority spin.", "A plasma frequency under 0.2 eV may be mostly the k-mesh's noise.", "Its free electrons move almost only along one direction. Such a metal often opens a gap by a Peierls distortion, which needs a larger cell or less symmetry than the relaxation allows.", "The remaining notes are on the crystal's structure and ground state.", "The crystal's relaxation began in space group Pnma with 72 atoms in the primitive cell, and didn't keep that symmetry.", "The magnetic order is undecided, since the lowest states are too close to rank with confidence.", "Against the structure on which the magnetic orders were first compared, the lowest one's relaxation shifts atoms by up to 0.14 Å.", "The ground state's Fermi level lies about 1.5 eV above a gap of about 1.0 eV, with 8 electrons between them for every 72 atoms.", "The crystal comes out as a metal with its U, which suits insulators: a U favours moments, and an order of charges or orbitals that would open a gap can be missed.", "The ground state leaves out spin–orbit coupling, which is strong on W, and can change or remove the moments, and with them the order and any gap."]}, "run_times": {"this_property": ["r²SCAN+U single point with band energies, 8 runs (72 atoms, 96 k-points, spin-polarised): from 6.7 min (bands at 65 k-points) to 25 min (bands at 320 k-points) on 16 vCPUs (AMD EPYC), summing to 2.2 h.", "BoltzTraP2, band interpolation and Boltzmann transport, 4 runs (72 atoms, 8 bands): from 2 s (28 irreducible k-points) to 4 s (160 irreducible k-points) on 4 vCPUs, summing to 11 s.", "Together these used 35 vCPU-hours."]}}